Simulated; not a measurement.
{"material": "amorphous Al₄₆Ba₃₈Hf₁₆ oxide", "nominal_atomic_percent": {"Al": 19.25, "Ba": 15.9, "Hf": 6.69, "O": 58.16}, "how_its_cells_were_made": "The learned potential PET-MAD-S 1.6 cooled 6 melts of about 104 atoms (starting temperature 3600 to 4300 K) at 79 to 94 K/ps, with its pressure corrected to DFT's, to 45% of their starting temperature, and then to 300 K in a few ps. VASP, in r²SCAN+rVV10 without spin, then relaxed each glass's atoms and volume at 0 K. Springs kept the hot anions from pairing. So fast a quench leaves more disorder than a real glass has, and the composition may really crystallise or unmix.", "cell": "Number 6 of 6. One cell's values scatter about the glass's.", "atoms_in_the_cell": {"Al": 20, "Ba": 17, "Hf": 7, "O": 61}, "structure": {"method": "A learned potential's quench, last relaxed in r²SCAN+rVV10 by our DFT code.", "cubic_cell_side_angstrom": 11.89, "positions_angstrom": {"Al": [[3.39, 11.8, 9.54], [11.29, 7.35, 2.77], [9.11, 5.74, 9.8], [9.06, 5.98, 1.23], [3.1, 1.18, 1.28], [1.01, 1.12, 3.2], [1.26, 1.55, 11.33], [4.04, 5.8, 4.45], [0.71, 10.84, 1.01], [8.44, 7.75, 7.79], [10.9, 2.44, 1.31], [5.39, 11.75, 11.67], [8.31, 3.38, 2.75], [10.61, 0.04, 10.92], [7.48, 11.61, 10.35], [5.86, 4.85, 9.49], [3.64, 9.01, 4.97], [11.5, 4.15, 10.6], [9.42, 3.27, 8.11], [9.08, 8.39, 3.15]], "Ba": [[3.07, 0.5, 6.26], [7.94, 2.97, 11.24], [7.22, 10.32, 6.44], [6.5, 4.0, 5.74], [3.22, 3.44, 9.55], [3.17, 8.53, 10.62], [1.31, 3.71, 5.25], [0.34, 6.54, 8.07], [6.74, 7.75, 10.82], [9.2, 11.23, 1.76], [5.14, 4.14, 1.72], [11.83, 10.11, 4.63], [10.04, 1.79, 5.19], [11.27, 8.01, 11.35], [5.5, 0.5, 3.6], [1.29, 4.87, 1.5], [6.03, 7.99, 3.13]], "Hf": [[2.74, 8.37, 2.32], [4.82, 7.28, 7.41], [6.22, 1.51, 8.29], [1.72, 9.54, 7.69], [0.48, 1.41, 8.36], [9.64, 5.63, 5.42], [10.59, 10.53, 7.72]], "O": [[2.94, 7.85, 7.73], [6.3, 1.04, 10.69], [8.43, 7.02, 6.21], [11.42, 1.27, 0.04], [6.0, 1.16, 6.32], [10.78, 6.16, 1.64], [9.7, 7.0, 8.8], [10.05, 4.26, 9.53], [3.96, 7.48, 1.14], [8.94, 4.22, 6.75], [9.1, 4.23, 4.07], [11.49, 5.41, 5.91], [8.1, 2.32, 8.68], [4.05, 10.99, 10.91], [6.69, 7.98, 8.16], [3.03, 4.62, 3.66], [7.48, 5.41, 9.48], [3.4, 7.43, 4.18], [7.11, 11.54, 8.66], [5.08, 8.78, 5.91], [3.86, 9.79, 3.35], [8.05, 4.56, 1.47], [8.92, 0.23, 11.18], [0.64, 1.13, 4.89], [3.27, 10.59, 8.32], [5.49, 4.26, 11.09], [0.76, 11.48, 7.43], [10.85, 3.83, 0.29], [6.72, 10.52, 11.6], [0.57, 5.6, 10.57], [1.11, 7.29, 2.82], [4.45, 5.75, 6.21], [2.3, 9.82, 5.68], [10.13, 7.28, 4.12], [8.06, 9.7, 3.63], [1.63, 9.34, 0.97], [0.16, 11.59, 2.52], [8.23, 7.38, 1.97], [9.88, 11.28, 6.09], [0.55, 2.76, 10.06], [11.7, 9.02, 7.0], [4.8, 0.75, 1.18], [6.83, 2.59, 3.25], [5.61, 3.55, 8.32], [4.28, 1.17, 8.75], [9.01, 9.42, 8.08], [11.19, 10.56, 11.85], [2.54, 2.57, 0.27], [5.64, 5.63, 3.75], [1.86, 0.19, 0.54], [10.59, 8.96, 2.33], [4.81, 6.29, 9.22], [10.82, 2.37, 7.54], [2.79, 1.23, 3.01], [9.05, 6.42, 11.4], [10.86, 0.03, 9.23], [1.84, 0.7, 9.87], [0.28, 2.6, 2.52], [1.89, 2.43, 7.42], [0.99, 8.85, 9.46], [9.37, 2.07, 2.11]]}}, "density": {"method": "The volume that VASP's r²SCAN+rVV10 gave after the learned potential's quench.", "known_error": "It was 4% from the measured density (root mean square) in 45 oxide glasses and dense films.", "g_per_cm3": 5.04}, "thermal_conductivity": {"method": "Calculated by the harmonic theory of Allen and Feldman, in r²SCAN+rVV10 without spin, by our plane-wave PAW DFT code. That relaxed the cell's atoms again at its volume, to 0.003 eV/Å, and found its force constants by perturbation theory, at 500 eV and Γ. They were interpolated to 4×4×4 wavevectors, with the long-ranged forces of the Born charges. A mode's diffusivity sums its couplings to the others by the heat flux, and we gave that sum's delta function a Gaussian's standard deviation of 1 meV, which is four spacings of the lower half of the modes. The modes have Bose–Einstein statistics, and the structure is frozen at every temperature. Anharmonicity, the long free paths of sound waves, any electrons' heat and a film's interfaces are left out.", "known_error": "It usually reads low, and it failed its check on films. For about 55 bulk oxide glasses at room temperature, it gave a median 0.8 of the measured value, and 0.65 to 1.1 for eight in ten. About a quarter of those were measured as diffusivities, which we multiplied by our own heat capacities. For 19 oxide and nitride films the median was 0.8 too, but that range was 0.5 to 1.6, and it predicted the changes between one laboratory's films no better than assuming none. In–Zn and In–Ga–Zn oxides read 0.45 to 0.75, and no oxide of Hf or Zr could be checked. Other temperatures are nearly unchecked, and the cold values can be much lower still, as Si₃N₄'s was at 100 K.", "at_300_k_w_per_m_k": 0.548, "along_x_y_and_z_at_300_k_w_per_m_k": [0.61, 0.482, 0.552], "by_temperature_w_per_m_k": {"100 K": 0.309, "150 K": 0.404, "200 K": 0.469, "250 K": 0.515, "300 K": 0.548, "400 K": 0.59, "500 K": 0.613, "600 K": 0.628}}, "dielectric_response": {"method": "Perturbation theory in r²SCAN+rVV10 by our DFT code, on a shifted 2×2×2 mesh, with the ions' part from the harmonic modes at Γ. One soft mode can dominate that part in a cell.", "known_error": "These weren't themselves checked against measurements. In 356 oxide cells both constants were a median 2% above those of a method in VASP, whose static constant erred by about 25% against measured oxides. That one was 1.6 to 1.8 times too high for five of nine films with much La or Zr, and only 0.4 to 0.6 of the four highest measured constants, those of Nb₂O₅, SrTa₂O₆, LaLuO₃ and a bismuth borate.", "electronic_dielectric_constant": 3.16, "static_dielectric_constant": 11.9, "mean_born_charges_e": {"Al": 2.57, "Ba": 2.64, "Hf": 4.2, "O": -2.06}}, "run_times": ["r²SCAN+rVV10 relaxation, perturbation theory with a field and Allen–Feldman sums in our DFT code (105 atoms): 641 s on 16 vCPUs (AMD EPYC)."]}